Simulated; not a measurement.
{"material": "amorphous SiO₂/largely crystalline HfO₂ with an oxide layer of 75% Ta and 25% Li", "family": "dipole layers between amorphous silica and largely crystalline hafnia", "design": {"dopant": "Li", "codopant": "Ta", "share": 75}, "added_cations_1e14_per_cm2": {"Li": 1.81, "Ta": 5.44}, "method": "Learned potentials made this structure. NEP89 quenched the two films, and PET-MAD relaxed them, and then, with every mass set to 25 u, melted the middle of the stack at 5000 K, held it at 3200 K for 4.5 ps, cooled it to 1400 K in 9 ps and then to 100 K, and relaxed it. r²SCAN at 500 eV (PAW, Γ point, dipole correction) then relaxed it for up to 12 steps, towards 0.12 eV/Å. Atoms tagged 0 stayed where the potentials put them, and those tagged 2 moved as one body. The undoped stacks' and crystalline oxides' values were calculated beforehand in the DFT code, with the same PAW files. A threshold shift is the vacuum step of a blank, which is the same stack with a layer of HfO₂, less this stack's.", "check_against_measurements": "This method missed its check: for six elements, differences between mean shifts were 0.32 V off, where 0.25 was allowed and predicting no change gives 0.44. That supports a large change's direction, and not its size. The other quantities are unchecked. No measured shift was compared for Li.", "limits": "There is no silicon channel, gate metal or fixed charge, and the layer was put at the interface by hand. The potentials have no explicit long-range electrostatics. PET-MAD's energies favour large dipoles more than r²SCAN's do, so it probably exaggerates differences between layers. The slab's free faces can set its gap. The melt's height is fixed by an assumed volume for each oxide, which the added thickness mostly repeats.", "note": "This is one small glass. Its step scatters from glass to glass by 0.6 to 1.2 V, depending on the layer, so only the mean of many is a prediction. A state's shares are as the DFT code divides it among the atoms, and another division would give other shares.", "zero_of_the_shifts": "The blank only adds HfO₂ to HfO₂, which should shift nothing, yet its vacuum step lies 0.26 ± 0.05 V from that of the stack with no layer, for an unknown cause. So the zero of these shifts is unsure by about that much, and those from the blank were mostly more negative than the measured ones.", "threshold_shift_of_all_cells_V": {"mean": -0.517, "standard_error": 0.08, "cells": 126, "mean_from_the_stack_with_no_layer": -0.257}, "r2SCAN": {"vacuum_step_hafnia_less_silica_eV": -0.786, "slab_gap_eV": 3.668, "highest_filled_state_shares": {"O": 0.94, "Si": 0.0, "Hf": 0.04, "Ta": 0.01, "Li": 0.0}, "lowest_empty_state_shares": {"O": 0.34, "Si": 0.0, "Hf": 0.04, "Ta": 0.62, "Li": 0.0}, "threshold_shift_V": -0.19, "largest_force_left_eV_per_angstrom": 0.054, "dopants": {"Li": {"effective_coordination_number": 2.98, "oxygen_bond_angstrom": 1.912, "share_of_its_oxygens_on_Si": 0.17, "share_of_its_oxygens_on_Hf": 0.67}, "Ta": {"effective_coordination_number": 4.64, "oxygen_bond_angstrom": 1.909, "share_of_its_oxygens_on_Si": 0.09, "share_of_its_oxygens_on_Hf": 0.65}}, "Si_O_Si_bridges": 47, "oxygens_on_one_Si": 2, "O_O_bonds": 0}, "structure_from_the_learned_potentials": {"cell_angstrom": [10.5, 10.5, 29.0], "elements": "O O O O O O Si O Si Si Si O O O O O Si Si Si O O O O O O Si Si Si O O O Si O O O O Si O O O O Si O O O O Si Si O O Si Si O O Si O O O O O Si Si Si Si O O O Si O O O Si O O Hf O O Hf O Hf O O O Hf O Hf O O O O Hf O Hf Hf Hf Hf O O O O O O Hf O O O Hf O Hf O O O O Hf O O Hf Hf O O O Hf O O Hf O Hf O O O Hf Hf O O O Hf Hf O O O O Hf O O O Ta Ta Li Ta O O O O O O O O Ta O O O Ta O O Ta Li O O", "tags": "101110011011010001010010011000100001011110010000100011110011111001010101211122122221221112212111211211222111121122221212211221122111221221112221111111111111111111111111", "positions_angstrom": [[7.739, 2.628, 9.62], [5.072, 6.774, 6.33], [5.882, 5.754, 9.529], [7.937, 4.426, 11.514], [9.762, 9.991, 11.876], [7.881, 7.636, 5.993], [1.552, 8.604, 6.335], [5.888, 8.135, 10.824], [4.356, 5.237, 9.553], [4.148, 9.952, 6.168], [8.351, 0.164, 11.483], [3.65, 6.181, 10.678], [2.979, 3.093, 6.237], [3.648, 1.939, 12.198], [3.766, 5.393, 8.06], [9.77, 1.144, 8.424], [4.413, 2.364, 6.468], [5.875, 8.98, 12.23], [8.202, 1.289, 8.828], [4.225, 3.723, 10.146], [1.189, 4.68, 7.819], [5.832, 3.13, 6.16], [1.935, 0.046, 11.958], [2.469, 7.542, 7.2], [9.342, 5.638, 5.272], [0.836, 6.627, 11.404], [3.481, 0.414, 11.689], [9.357, 4.074, 5.718], [6.7, 7.83, 8.184], [0.802, 9.751, 7.199], [1.064, 6.539, 9.798], [0.252, 5.694, 8.68], [4.373, 0.968, 5.62], [9.897, 6.681, 7.679], [2.63, 5.498, 5.737], [8.065, 6.847, 10.246], [3.447, 0.871, 8.622], [8.462, 1.73, 11.905], [0.706, 9.813, 9.75], [6.06, 2.684, 11.734], [9.875, 6.136, 11.883], [7.42, 2.819, 6.44], [1.883, 1.278, 8.438], [4.186, 4.417, 12.627], [0.444, 3.66, 5.63], [4.423, 2.023, 8.057], [1.805, 4.212, 6.362], [0.62, 0.262, 8.438], [6.068, 8.144, 13.617], [3.784, 10.035, 7.76], [9.432, 7.019, 6.139], [6.34, 7.835, 6.607], [4.503, 9.847, 12.342], [9.686, 4.858, 9.586], [6.598, 7.205, 9.684], [1.758, 5.582, 12.277], [8.34, 2.939, 5.032], [7.462, 1.465, 7.374], [3.747, 6.902, 13.248], [3.816, 0.471, 10.118], [4.536, 3.166, 11.661], [8.834, 5.536, 10.791], [3.39, 5.753, 12.219], [3.541, 6.37, 6.785], [8.438, 3.956, 7.116], [7.961, 0.061, 9.874], [2.795, 9.296, 5.462], [7.567, 2.892, 11.214], [5.598, 9.187, 6.042], [7.151, 9.966, 12.26], [0.24, 7.899, 5.596], [0.746, 9.643, 11.353], [7.764, 3.112, 21.95], [3.132, 0.782, 16.061], [2.803, 6.523, 19.704], [6.707, 7.222, 17.4], [7.763, 10.113, 21.95], [3.925, 1.358, 22.447], [0.205, 2.626, 16.988], [1.259, 6.607, 23.542], [7.807, 1.36, 23.907], [10.291, 6.609, 22.148], [10.29, 3.109, 22.15], [7.053, 3.06, 19.758], [2.554, 4.858, 23.918], [1.26, 3.107, 23.542], [1.42, 8.062, 19.414], [2.724, 2.562, 17.941], [8.788, 10.267, 18.167], [7.807, 4.86, 23.905], [6.514, 3.107, 23.536], [3.832, 8.365, 20.254], [9.177, 4.858, 22.434], [2.525, 3.199, 19.814], [5.529, 5.071, 17.468], [7.454, 10.296, 19.884], [0.113, 1.358, 23.963], [8.924, 1.311, 20.365], [2.555, 8.782, 14.634], [5.367, 1.357, 23.968], [0.681, 0.731, 14.446], [3.674, 10.029, 18.265], [1.26, 10.107, 23.543], [0.113, 4.859, 23.964], [2.513, 6.611, 21.961], [5.434, 3.091, 18.48], [2.019, 4.221, 16.692], [8.924, 4.964, 20.287], [4.408, 1.428, 17.591], [10.29, 10.108, 22.151], [10.435, 5.157, 16.337], [3.368, 1.348, 20.249], [5.038, 10.108, 22.155], [6.514, 6.607, 23.536], [2.554, 1.361, 23.919], [5.366, 8.357, 23.968], [5.131, 8.51, 18.355], [9.177, 1.358, 22.435], [0.581, 2.942, 19.709], [2.512, 3.112, 21.959], [7.764, 6.612, 21.949], [7.809, 6.624, 19.817], [4.229, 6.634, 18.28], [2.555, 8.36, 23.916], [3.926, 8.358, 22.445], [9.076, 8.47, 20.266], [10.245, 8.775, 18.558], [5.367, 4.858, 23.967], [7.806, 8.359, 23.904], [9.241, 6.91, 18.187], [2.518, 9.986, 19.869], [10.034, 1.647, 18.674], [0.112, 8.357, 23.964], [5.038, 3.108, 22.155], [6.483, 5.184, 19.398], [6.514, 10.107, 23.537], [9.178, 8.358, 22.434], [5.333, 6.235, 15.452], [6.308, 1.354, 20.348], [6.536, 8.382, 19.818], [5.038, 6.607, 22.153], [3.925, 4.857, 22.446], [2.512, 10.114, 21.96], [3.67, 4.811, 20.389], [8.029, 2.22, 18.158], [10.408, 2.426, 15.046], [3.667, 7.219, 15.117], [10.477, 4.714, 19.307], [1.773, 10.177, 15.54], [9.612, 3.558, 13.929], [7.305, 9.575, 15.813], [2.402, 6.189, 15.87], [8.776, 1.414, 15.609], [6.149, 10.423, 18.158], [1.756, 5.092, 18.691], [8.297, 6.975, 15.137], [7.476, 4.646, 16.801], [6.595, 7.875, 15.462], [1.571, 3.443, 14.914], [5.876, 1.595, 16.19], [4.756, 8.539, 16.199], [8.811, 5.894, 16.586], [0.676, 9.313, 16.786], [1.119, 8.142, 11.823], [7.449, 0.787, 16.716], [0.585, 4.703, 13.692], [0.727, 0.064, 19.176], [3.998, 4.244, 16.599]]}, "structure_after_r2SCAN": {"cell_angstrom": [10.5, 10.5, 29.0], "elements": "O O O O O O Si O Si Si Si O O O O O Si Si Si O O O O O O Si Si Si O O O Si O O O O Si O O O O Si O O O O Si Si O O Si Si O O Si O O O O O Si Si Si Si O O O Si O O O Si O O Hf O O Hf O Hf O O O Hf O Hf O O O O Hf O Hf Hf Hf Hf O O O O O O Hf O O O Hf O Hf O O O O Hf O O Hf Hf O O O Hf O O Hf O Hf O O O Hf Hf O O O Hf Hf O O O O Hf O O O Ta Ta Li Ta O O O O O O O O Ta O O O Ta O O Ta Li O O", "tags": "101110011011010001010010011000100001011110010000100011110011111001010101211122122221221112212111211211222111121122221212211221122111221221112221111111111111111111111111", "positions_angstrom": [[7.734, 2.636, 9.606], [5.072, 6.774, 6.33], [5.879, 5.792, 9.542], [7.934, 4.462, 11.491], [9.78, 10.041, 11.883], [7.881, 7.636, 5.993], [1.552, 8.604, 6.335], [5.926, 8.167, 10.868], [4.35, 5.28, 9.566], [4.148, 9.952, 6.168], [8.367, 0.206, 11.489], [3.667, 6.248, 10.685], [2.979, 3.093, 6.237], [3.633, 2.008, 12.193], [3.766, 5.393, 8.06], [9.77, 1.144, 8.424], [4.413, 2.364, 6.468], [5.878, 9.058, 12.256], [8.202, 1.289, 8.828], [4.207, 3.769, 10.151], [1.189, 4.68, 7.819], [5.832, 3.13, 6.16], [1.933, 0.11, 11.939], [2.469, 7.542, 7.2], [9.342, 5.638, 5.272], [0.86, 6.672, 11.379], [3.479, 0.484, 11.682], [9.357, 4.074, 5.718], [6.7, 7.83, 8.184], [0.802, 9.751, 7.199], [1.078, 6.552, 9.774], [0.252, 5.694, 8.68], [4.373, 0.968, 5.62], [9.897, 6.681, 7.679], [2.63, 5.498, 5.737], [8.085, 6.869, 10.225], [3.447, 0.871, 8.622], [8.468, 1.775, 11.889], [0.706, 9.817, 9.746], [6.053, 2.725, 11.711], [9.897, 6.184, 11.857], [7.42, 2.819, 6.44], [1.883, 1.278, 8.438], [4.22, 4.5, 12.628], [0.444, 3.66, 5.63], [4.423, 2.023, 8.057], [1.805, 4.212, 6.362], [0.62, 0.262, 8.438], [5.992, 8.316, 13.696], [3.784, 10.035, 7.76], [9.432, 7.019, 6.139], [6.34, 7.835, 6.607], [4.513, 9.93, 12.316], [9.697, 4.86, 9.59], [6.606, 7.237, 9.705], [1.786, 5.653, 12.265], [8.34, 2.939, 5.032], [7.462, 1.465, 7.374], [3.753, 6.994, 13.266], [3.827, 0.508, 10.115], [4.535, 3.233, 11.671], [8.849, 5.563, 10.786], [3.417, 5.839, 12.24], [3.541, 6.37, 6.785], [8.438, 3.956, 7.116], [7.969, 0.071, 9.882], [2.795, 9.296, 5.462], [7.562, 2.927, 11.197], [5.598, 9.187, 6.042], [7.174, 10.014, 12.276], [0.24, 7.899, 5.596], [0.757, 9.686, 11.349], [7.751, 3.557, 21.956], [3.18, 1.163, 16.065], [2.817, 6.945, 19.699], [6.805, 7.675, 17.463], [7.75, 10.558, 21.957], [3.912, 1.803, 22.454], [0.285, 2.954, 16.959], [1.247, 7.052, 23.549], [7.794, 1.805, 23.914], [10.279, 7.054, 22.155], [10.278, 3.554, 22.157], [7.103, 3.468, 19.789], [2.541, 5.303, 23.925], [1.247, 3.552, 23.549], [1.438, 8.493, 19.445], [2.741, 2.947, 17.982], [8.817, 10.667, 18.154], [7.794, 5.304, 23.912], [6.501, 3.552, 23.544], [3.839, 8.798, 20.254], [9.164, 5.303, 22.441], [2.51, 3.628, 19.838], [5.537, 5.438, 17.51], [7.478, 10.716, 19.885], [0.101, 1.803, 23.97], [8.923, 1.77, 20.357], [2.681, 9.103, 14.614], [5.355, 1.802, 23.975], [0.78, 1.011, 14.421], [3.699, 10.469, 18.287], [1.247, 10.552, 23.55], [0.1, 5.304, 23.971], [2.501, 7.056, 21.968], [5.473, 3.504, 18.504], [2.036, 4.56, 16.702], [8.928, 5.402, 20.295], [4.443, 1.863, 17.593], [10.277, 10.552, 22.158], [10.441, 5.493, 16.275], [3.364, 1.783, 20.281], [5.025, 10.552, 22.162], [6.501, 7.051, 23.543], [2.542, 1.806, 23.926], [5.354, 8.801, 23.974], [5.132, 8.94, 18.389], [9.164, 1.803, 22.442], [0.565, 3.393, 19.688], [2.499, 3.557, 21.966], [7.752, 7.056, 21.956], [7.814, 7.056, 19.813], [4.271, 7.045, 18.306], [2.542, 8.805, 23.923], [3.914, 8.802, 22.452], [9.079, 8.912, 20.26], [10.281, 9.184, 18.569], [5.354, 5.302, 23.974], [7.793, 8.804, 23.911], [9.339, 7.286, 18.211], [2.529, 10.423, 19.882], [10.062, 2.065, 18.662], [0.1, 8.801, 23.971], [5.025, 3.552, 22.162], [6.489, 5.609, 19.442], [6.501, 10.551, 23.544], [9.165, 8.802, 22.441], [5.387, 6.565, 15.582], [6.323, 1.772, 20.34], [6.54, 8.817, 19.845], [5.026, 7.052, 22.16], [3.912, 5.302, 22.453], [2.499, 10.559, 21.967], [3.662, 5.241, 20.394], [8.059, 2.626, 18.148], [10.5, 2.696, 15.002], [3.747, 7.508, 15.104], [10.486, 5.179, 19.324], [1.886, 10.49, 15.538], [9.716, 3.739, 13.796], [7.308, 9.992, 15.778], [2.46, 6.552, 15.903], [8.837, 1.784, 15.618], [6.182, 10.843, 18.152], [1.77, 5.512, 18.68], [8.325, 7.361, 15.177], [7.514, 5.064, 16.874], [6.638, 8.273, 15.549], [1.621, 3.794, 14.909], [5.918, 2.033, 16.2], [4.792, 8.887, 16.235], [8.86, 6.285, 16.616], [0.783, 9.67, 16.806], [1.134, 8.185, 11.803], [7.479, 1.203, 16.723], [0.602, 4.973, 13.704], [0.735, 0.484, 19.189], [4.017, 4.575, 16.628]]}, "run_times": ["melt and quench of 2 cells with the learned potential PET-MAD, 64 runs (168 atoms): 2,199 to 11,601 s each on 4 vCPUs (AMD EPYC, Intel Xeon).", "r²SCAN relaxation, 127 runs (168 atoms): 124 to 690 s each on 16 vCPUs (AMD EPYC, Intel Xeon).", "HSE06 single point, 4 runs (168 atoms): 436 to 1,161 s each on 16 vCPUs (AMD EPYC, Intel Xeon)."]}